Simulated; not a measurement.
{"formula": "ZrAgZn", "space_group": "P-6m2", "property": "plasma frequency and Fermi velocity", "method": {"name": "r²SCAN", "program": "The DFT code and BoltzTraP2 26.3.1", "known_error": "In our tests on 28 metals, its plasma frequencies missed the measured ones by 13% in the median and were mostly too high, most of all in the magnets Fe and FeSn, at 1.7 and 2.6 times the measured."}, "notes": ["BoltzTraP2 interpolated the bands from 748 irreducible k-points. The sums over the Fermi surface are at 300 K, without spin–orbit coupling. The plasma frequency is Drude's, unscreened. All electrons are taken to have one mean free path λ, which isn't calculated. Correlations that make electrons heavier are left out."], "values": {"plasma_frequency_eV": 4.56, "rms_fermi_velocity_1e5_m_per_s": 4.84, "resistivity_times_mean_free_path_1e-16_ohm_m2": 12.5, "lowest_plasma_frequency_eV": 2.78, "highest_plasma_frequency_eV": 6.84, "resistivity_times_mean_free_path_along_best_axis_1e-16_ohm_m2": 6.0, "resistivity_times_mean_free_path_along_worst_axis_1e-16_ohm_m2": 27.3}, "structure": {"cell": {"a": 4.606, "c": 2.89}, "sites": [["Zr", "1a", 0, 0, 0], ["Ag", "1d", "1/3", "2/3", 0.5], ["Zn", "1f", "2/3", "1/3", 0.5]], "relaxed_in": "r²SCAN", "starting_structure": "a calculated one from the Alexandria database"}, "ground_state": {"method": "r²SCAN", "program": "dft", "energy_above_hull_meV_per_atom": 51, "magnetic_order": "none"}, "notes_on_the_results": {"notes": ["The plasma frequency is 2.78 eV in the ab plane and 6.84 along c, with a root mean square of 4.56. On their own k-mesh, these sums have 0.60 states per eV and atom at the Fermi level.", "The resistivity times λ is 27.3 × 10⁻¹⁶ Ω m² in the ab plane and 6.00 along c, with a harmonic mean of 12.5.", "The remaining notes are on the crystal's structure and ground state.", "Another structure of this formula, one from Alexandria in space group P6_3/mmc, lies 10 meV per atom below the crystal."]}, "run_times": {"this_property": ["r²SCAN single point with band energies, 5 runs (3 atoms, 1,134 k-points): from 9 s (bands at 126 k-points) to 15 s (bands at 748 k-points) on 4 vCPUs (AMD EPYC), summing to 62 s.", "BoltzTraP2, band interpolation and Boltzmann transport, 3 runs (3 atoms, 4 bands): from 8 s (288 irreducible k-points) to 9 s (748 irreducible k-points) on 4 vCPUs (AMD EPYC), summing to 26 s.", "Together these used 5.9 vCPU-minutes."]}}